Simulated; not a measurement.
{"formula": "C7H7ClCuNO2", "space_group": "P2_1/c", "property": "electric field gradients and quadrupole couplings", "method": {"name": "r²SCAN+rVV10", "program": "dft", "known_error": "In our tests on 74 crystals, 83 quadrupole couplings of various elements lay typically 10% from the measured ones, and within 25% four times in five, though small ones can be far off."}, "notes": ["The gradients are for atoms at rest. Vzz is the tensor's principal value of largest size. A coupling is the size of eQVzz/h, for the isotope's tabulated quadrupole moment Q (Stone, IAEA, INDC(NDS)-0833, 2021). A site's number counts its element's sites in the structure's order.", "Our tests had no ²H, and no ¹⁴N in a molecule. Where water or a CH₃, NH₃ or NH₄ group turns, a measured coupling is an average, and can be far smaller.", "The remaining notes are on the crystal's structure and ground state.", "r²SCAN binds monovalent Cu in halides too weakly against divalent Cu and the metal, by 0.3 to 0.5 eV for each Cu atom in our tests against measurement. So it makes the real CuCl, CuBr and CuI unstable, and halides with less Cu too stable.", "r²SCAN+rVV10 puts Cu's and Ag's filled d levels too high, so such a compound's gap is typically 0.6 to 1.1 eV too narrow, and can close."], "caution": "Some of these results are doubtful; see the notes after them.", "values": {"sites": {"N": {"Vzz_1e21_V_per_m2": -6.52, "asymmetry": 0.09, "isotope": "14N", "quadrupole_coupling_size_MHz": 3.22, "highest_NQR_line_MHz": 2.49}, "H1": {"Vzz_1e21_V_per_m2": 2.86, "asymmetry": 0.06, "isotope": "2H", "quadrupole_coupling_size_MHz": 0.198, "highest_NQR_line_MHz": 0.151}, "H2": {"Vzz_1e21_V_per_m2": 2.89, "asymmetry": 0.04, "isotope": "2H", "quadrupole_coupling_size_MHz": 0.2, "highest_NQR_line_MHz": 0.151}, "H3": {"Vzz_1e21_V_per_m2": 2.8, "asymmetry": 0.03, "isotope": "2H", "quadrupole_coupling_size_MHz": 0.193, "highest_NQR_line_MHz": 0.146}, "H4": {"Vzz_1e21_V_per_m2": 2.69, "asymmetry": 0.03, "isotope": "2H", "quadrupole_coupling_size_MHz": 0.186, "highest_NQR_line_MHz": 0.141}, "H5": {"Vzz_1e21_V_per_m2": 2.75, "asymmetry": 0.04, "isotope": "2H", "quadrupole_coupling_size_MHz": 0.19, "highest_NQR_line_MHz": 0.144}, "H6": {"Vzz_1e21_V_per_m2": 2.75, "asymmetry": 0.06, "isotope": "2H", "quadrupole_coupling_size_MHz": 0.19, "highest_NQR_line_MHz": 0.146}, "H7": {"Vzz_1e21_V_per_m2": 2.17, "asymmetry": 0.18, "isotope": "2H", "quadrupole_coupling_size_MHz": 0.15, "highest_NQR_line_MHz": 0.119}, "Cu": {"Vzz_1e21_V_per_m2": 5.85, "asymmetry": 0.98, "isotope": "63Cu", "quadrupole_coupling_size_MHz": 31.1, "highest_NQR_line_MHz": 17.9}, "C1": {"Vzz_1e21_V_per_m2": 0.89, "asymmetry": 0.27}, "C2": {"Vzz_1e21_V_per_m2": 2.75, "asymmetry": 0.15}, "C3": {"Vzz_1e21_V_per_m2": 3.45, "asymmetry": 0.75}, "C4": {"Vzz_1e21_V_per_m2": 4.28, "asymmetry": 0.13}, "C5": {"Vzz_1e21_V_per_m2": 1.77, "asymmetry": 0.85}, "C6": {"Vzz_1e21_V_per_m2": 3.32, "asymmetry": 0.71}, "C7": {"Vzz_1e21_V_per_m2": 3.7, "asymmetry": 0.82}, "O1": {"Vzz_1e21_V_per_m2": -13.1, "asymmetry": 0.39, "isotope": "17O", "quadrupole_coupling_size_MHz": 8.1, "highest_NQR_line_MHz": 2.36}, "O2": {"Vzz_1e21_V_per_m2": 12.3, "asymmetry": 0.18, "isotope": "17O", "quadrupole_coupling_size_MHz": 7.6, "highest_NQR_line_MHz": 2.26}, "Cl": {"Vzz_1e21_V_per_m2": 8.06, "asymmetry": 0.71, "isotope": "35Cl", "quadrupole_coupling_size_MHz": 15.9, "highest_NQR_line_MHz": 8.61}}}, "structure": {"cell": {"a": 3.655, "b": 15.549, "c": 13.325, "beta": 97}, "sites": [["N", "4e", 0.2457, 0.1623, 0.1113], ["H", "4e", -0.0047, 0.2555, 0.8267], ["H", "4e", 0.0729, 0.5942, 0.1784], ["H", "4e", 0.136, 0.1186, 0.7426], ["H", "4e", 0.1776, 0.5492, 0.3015], ["H", "4e", 0.2685, 0.0401, 0.2618], ["H", "4e", 0.4242, 0.23, -0.0063], ["H", "4e", 0.4261, 0.5548, 0.0521], ["Cu", "4e", 0.2536, 0.0551, 0.0321], ["C", "4e", 0.0309, 0.0831, 0.2498], ["C", "4e", 0.0912, 0.2439, 0.2529], ["C", "4e", 0.1279, 0.1657, 0.2039], ["C", "4e", 0.1674, 0.18, 0.7063], ["C", "4e", 0.2884, 0.184, 0.6111], ["C", "4e", 0.3262, 0.236, 0.067], ["C", "4e", 0.3755, 0.1041, 0.5601], ["O", "4e", 0.3166, 0.0332, 0.5964], ["O", "4e", 0.4813, 0.6139, 0.025], ["Cl", "4e", 0.3083, 0.5826, 0.5888]], "relaxed_in": "r²SCAN+rVV10", "starting_structure": "a measured one from the Crystallography Open Database"}, "ground_state": {"method": "r²SCAN+rVV10", "program": "dft", "energy_above_hull_meV_per_atom": 188, "magnetic_order": "none"}, "notes_on_the_results": {"notes": ["By Löwdin's projections, Cu's d orbitals hold 9.82 electrons, and dxy + dx²−y² − (dxz + dyz)/2 − dz² is +0.01, with z along the axis of Vzz. These counts move charge from anions to cations, so they compare only between sites with like neighbours, and to about 0.03 electron. A positive imbalance makes Vzz more positive, but uneven p orbitals, which aren't counted, often outweigh it.", "Where the asymmetry is near 1, Vzz's sign and axis say little.", "The remaining notes are on the crystal's structure and ground state.", "Its volume ends 6% smaller than in the measured structure from which it began. The calculation leaves out thermal and zero-point expansion."]}, "run_times": {"this_property": ["r²SCAN+rVV10 single point with electric field gradients (76 atoms, 60 k-points): 47 s on 16 vCPUs (AMD EPYC).", "r²SCAN+rVV10 single point (76 atoms, 60 k-points): 62 s on 16 vCPUs (AMD EPYC).", "Together these used 29 vCPU-minutes."]}}